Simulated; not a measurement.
{"formula": "Sr3GaN3", "space_group": "P6_3/m", "property": "dielectric response", "method": {"name": "r²SCAN perturbation theory, at 0 K", "program": "dft", "known_error": "In our tests against measurements, in r²SCAN, electronic permittivities of main-group and closed-shell compounds were typically 4% too high (65 crystals), and static ones under 20 were 4% off (85, mostly measured at room temperature)."}, "notes": ["In our tests on crystals that have gaps under 1.5 eV and no Pb or Bi, the electronic permittivity was up to 40% off.", "The indices and the reflectance, at normal incidence, hold well below the gap and above the vibrations, and the polarisability is by Clausius and Mossotti's relation. A single permittivity is a mean over directions, and the single index and the reflectance follow from the mean electronic permittivity. The principal indices are listed lowest first, and the birefringence is their spread.", "Tensors have x along a and y in the plane of a and b, and a Born tensor is that of the atom at its site's listed position, with a row for each direction of the field.", "The listed frequencies are harmonic, at Γ and transverse, with each degenerate set given once. Stability away from Γ wasn't calculated."], "structure": {"cell": {"a": 7.569, "c": 5.408}, "sites": [["Sr", "6h", 0.358, 0.072, 0.25], ["Ga", "2c", "1/3", "2/3", 0.25], ["N", "6h", 0.0956, 0.693, 0.25]], "relaxed_in": "r²SCAN", "starting_structure": "a measured one from the Crystallography Open Database"}, "values": {"static_permittivity": 14.1, "electronic_permittivity": 6.06, "ionic_permittivity": 8.0, "refractive_index": 2.46, "principal_refractive_indices": [2.148, 2.605, 2.605], "birefringence": 0.457, "reflectance_below_the_gap": 0.178, "electronic_polarisability_Å3_per_formula_unit": 20.1, "static_permittivity_tensor": [[14.3, 0, 0], [0, 14.3, 0], [0, 0, 13.7]], "electronic_permittivity_tensor": [[6.79, 0, 0], [0, 6.79, 0], [0, 0, 4.62]], "born_charges_e": [{"site": "Sr", "mean": 2.29, "tensor": [[1.83, -0.59, 0], [-0.64, 2.76, 0], [0, 0, 2.29]]}, {"site": "Ga", "mean": 1.51, "tensor": [[2.42, 0.18, 0], [-0.18, 2.42, 0], [0, 0, -0.3]]}, {"site": "N", "mean": -2.8, "tensor": [[-3.27, -0.25, 0], [-0.08, -2.93, 0], [0, 0, -2.19]]}], "infrared_active_frequencies_cm-1": [139, 146, 210, 279, 379, 567], "permittivity_that_each_adds": [0.26, 1.56, 1.98, 1.47, 2.21, 0.52], "other_optical_frequencies_cm-1": [104, 106, 119, 120, 132, 134, 135, 161, 173, 176, 208, 242, 270, 299, 327, 335, 415, 548, 590, 593], "highest_polar_longitudinal_frequency_cm-1": 615}, "ground_state": {"method": "r²SCAN", "program": "dft", "energy_above_hull_meV_per_atom": 0, "magnetic_order": "none"}, "notes_on_the_results": {"notes": ["Of the 8.00 that the ions add to the mean permittivity, 2.21 comes from the vibration at 379 cm⁻¹ (kinetic energy 86% N and 12% Ga), 1.98 from that at 210 cm⁻¹ (45% Ga, 40% Sr and 15% N) and 1.56 from that at 146 cm⁻¹ (65% Ga and 27% Sr). The lowest vibration that adds 0.1 or more is at 139 cm⁻¹ (88% Sr and 10% Ga), and adds 0.26. The polar vibrations' mean frequency, weighted by what each adds and taken over inverse squares, is 219 cm⁻¹.", "The lowest optical vibration's kinetic energy is 97% Sr, and the highest one's 100% N.", "The structure's symmetry forbids piezoelectricity.", "The remaining notes are on the crystal's structure and ground state.", "At its size, the gap in r²SCAN is typically 20 to 40% too narrow, by our tests, and can be under half the real one."]}, "run_times": {"this_property": ["r²SCAN DFPT Γ-point phonons, permittivity and Born charges with their ground state (14 atoms, 96 k-points, 8×8×8 k-mesh for the field's response in a reduced basis): 12 min on 16 vCPUs (AMD EPYC)."]}}